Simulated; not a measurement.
{"formula": "VCu2", "space_group": "I4/mmm", "property": "relaxed structure and formation energy", "method": {"name": "r²SCAN", "program": "dft", "known_error": "On magnetic metals in our tests, it missed measured formation enthalpies by 0.08 eV per atom and volumes by 2% on average. Its competing phases and elements may have used any of our builds. Put on one zero, their energies agreed within 0.13 meV per atom in nine of ten, but about one magnetic run in fifty ended in another state."}, "notes": ["A learned potential took the relaxation's first steps, and DFT finished it. No distortion of lower symmetry was looked for, except any that an order of spins or orbitals brings, so the crystal may be unstable against one.", "The hull is built from a list of measured and predicted phases of these elements, in the same method. Most of those were relaxed by a learned potential and then loosely by DFT, which in a few left the potential's cell as it was.", "In our tests the cohesive energies of 22 transition metals missed by 0.4 eV per atom on average, and a compound carries its elements' errors in proportion.", "The states at the Fermi level are averaged over about 0.1 eV.", "The formation energy is relative to bcc V and fcc Cu.", "r²SCAN can give a metal moments that are too large, or that the real one lacks, and can choose the wrong order."], "caution": "Some of these results are doubtful; see the notes after them.", "values": {"formation_energy_eV_per_atom": 0.057, "energy_above_hull_meV_per_atom": 58, "cohesive_energy_eV_per_atom": 4.1, "band_gap_eV": 0.0, "states_at_fermi_level_per_eV_per_atom": 0.63, "unenhanced_sommerfeld_coefficient_mJ_per_K2_per_mol_of_atoms": 1.48, "density_g_per_cm3": 8.03, "volume_Å3_per_atom": 12.27, "magnetic_order": "antiferromagnetic", "kind_of_order_is_decided_in_this_method": true, "net_moment_μB_per_formula_unit": 0.0, "dimensions_of_bonding": 3, "is_polar": false, "nearest_neighbours_Å": {"Cu–Cu": 2.52, "V–V": 2.57}, "neighbours": {"V": "4 V at 2.57 Å and 8 Cu at 2.64 Å [cuboctahedron]", "Cu": "8 Cu (4 at 2.52 and 4 at 2.57 Å) and 4 V at 2.64 Å [cuboctahedron]"}, "lowest_mixture_of_other_formulas": [{"formula": "V3Cu2", "space_group": "I4/mmm", "share_of_atoms": 0.556, "formation_energy_eV_per_atom": -0.001, "structure_is_from": "OQMD"}, {"formula": "Cu", "share_of_atoms": 0.444}], "energy_above_that_mixture_meV_per_atom": 58}, "structure": {"cell": {"a": 2.568, "c": 11.167}, "sites": [["V", "2a", 0, 0, 0], ["Cu", "4e", 0, 0, 0.3282]], "relaxed_in": "r²SCAN", "before_relaxation": {"source": "a calculated one from the Alexandria database", "space_group": "I4/mmm", "cell": {"a": 2.53, "c": 11.615}, "sites": [["V", "2a", 0, 0, 0], ["Cu", "4e", 0, 0, 0.3306]]}}, "notes_on_the_results": {"notes": ["Another structure of this formula, one built by analogy with a form of VAu₂, in space group Cmcm, lies 57 meV per atom above the crystal.", "In its magnetic order, a distortion strains the crystal by up to 0.4%, which is averaged out in the structure that is given."]}, "run_times": {"relaxation_and_ground_state": ["The learned potential PET-OMat, first guess at the structure, which DFT may not use (3 atoms): 8 s on 4 vCPUs (AMD EPYC).", "r²SCAN single point, 15 runs: from 3 s (3 atoms, 1,125 k-points, light settings) to 45 s (6 atoms, 576 k-points, spin-polarised, light settings) on 4 vCPUs, summing to 3.5 min.", "r²SCAN relaxation, 4 runs: from 4 s (3 atoms, 1,125 k-points, 6 steps) to 30 s (6 atoms, 1,200 k-points, spin-polarised, 5 steps) on 4 vCPUs, summing to 60 s.", "r²SCAN relaxation (3 atoms, 6,561 k-points, 6 steps): 12 s on 16 vCPUs (Intel Xeon).", "r²SCAN single point with band energies (6 atoms, 1,200 k-points, bands at 436 k-points, spin-polarised): 29 s on 4 vCPUs (Intel Xeon 6975P-C).", "Together these used 23 vCPU-minutes."]}}